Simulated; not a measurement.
{"property": "formation energy and charge levels of a defect in a 2D semiconductor or insulator", "host": "monolayer HfS₂ (1T)", "formula": "HfS2", "defect": "an adatom of Ir", "symbol": "Ir_ad", "series": ["Adatoms on monolayer HfS₂, with what is put in changing", "Monolayers with Ir as an adatom, with the host changing"], "method": "Plane-wave PAW DFT in our DFT code, on a free-standing monolayer that repeats only in its plane, with no symmetry and no vibrations. r²SCAN+rVV10 made 101 rough relaxations in a cell of 36 sites at one k-point, from different sites, remade bonds, random moves and net spins, and from the lowest neutral shapes among 120 relaxations in a learned potential. The search had no starts from the learned potential PET-MAD. In 3,051 other cases its starts gave a neutral form over 0.1 eV (4% of a typical gap) below the other first starts' in 1.0%, and such a form of another defect in 2.4%. That test covered only neutral states. r²SCAN+rVV10 relaxed the lowest few at each charge in the main cell of 108 sites at Γ, and HSE06, which has no dispersion here, relaxed the lowest few of those, and each charge's shape at the next. r²SCAN+rVV10 also tried HSE06's lowest. rev-vdW-DF2 relaxed only r²SCAN+rVV10's lowest, or failing that HSE06's. Each of these three functionals has its own lattice, which is held. Forces were brought under 0.025 eV/Å. The charges from −2 to +2 were tried. The screened hybrid is a single point on HSE06's structure. It is r²SCAN with a share of exact exchange that follows the sheet's calculated screening, from 10% at short range to 100% at long range. Spin–orbit coupling is only in the values that name it, which are single points with any moment along the normal. Each listed charge's lowest state in the main cell was tested by our DFT code's search for lower electronic states. A charged cell is corrected to a lone defect by our own form of the dielectric-slab correction (after Komsa and others, Phys. Rev. X 4, 031044), with r²SCAN+rVV10's static polarisabilities and the far atoms' potentials.", "lab_check_and_known_error": "This kind missed its lab check for levels, sites and ionisation energies, and passed it for the type of doping. The levels were measured by tunnelling in Mo and W dichalcogenides on substrates, while these sheets are free, and are themselves uncertain by 0.1 to 0.35 eV. With spin–orbit shifts added, HSE06's one-electron levels missed 21 measured depths by 0.30 eV on average (14% of the gap, against a mark of 10%), mostly by being shallower, and ordered 87% of clearly different pairs rightly. Its charge transition levels missed 12 by 0.29 eV (15%), the screened hybrid's by 0.27 (14%), and both ordered only 55% rightly. HSE06 had the measured type of doping in 24 of 26 cases, and the site, shape or spin in 10 of 14, some of them measured on thicker crystals, and two hosts' ionisation energies missed by 3% on average. Before doubtful measurements were set aside those were 25 of 29, 10 of 15 and, for three hosts, 6%. No formation energy was checked against a measurement. In r²SCAN+rVV10, and mostly in Mo and W dichalcogenides, a cell about twice as large moved formation energies and levels by 0.02 eV on average (under 1% of the mean energy or gap), though a shallow carrier's can move by 0.2. In that functional VASP repeated 49 formation energies to 0.02 eV on average (0.7% of their mean size), and 99 levels to under 0.01 eV (0.3% of the gap). In 59 cases from across this kind, a search with three times the starts found an HSE06 state that was over 0.1 eV lower (4% of a typical gap) at 10 of 195 charges, by up to 0.85 eV, though at none in a Mo or W dichalcogenide.", "definitions": "A defect counts as named while its guests stay near their sites and no other atom leaves its own by most of a bond. Other defects of the same atoms, such as swaps, weren't searched in full. Charge transition levels are thermodynamic, between the lowest shapes and spins found at each charge, and include the weakly screened energy of charging a sheet in vacuum. Of the band gaps, only the screened hybrid's and G₀W₀'s have that energy too, so a level just beyond another method's edge (a negative depth) can be inside a free sheet's gap. The screened hybrid's depths can be a few tenths of an eV too large, as its gap is mostly wider than G₀W₀'s and lacks spin–orbit coupling. A substrate or a dielectric would narrow the gap, and make donors and acceptors shallower. A carrier spreads over the cell if its mean weight on the outer half of the atoms is over 60% of that on all. A charge that is only such a carrier isn't counted, and a method that doesn't hold a charge has no value for its levels. A defect that is positive at mid-gap acts as a donor, and one that is negative as an acceptor, while a neutral one may still be a deep trap. There two charges are given where a level lies within 0.1 eV, and a neutral defect's spread carrier counts as given up. The screening length is 2π times the in-plane polarisability. One-electron levels are Kohn–Sham eigenvalues above that method's valence band, aligned by the far atoms with no charge correction. They're among the ten bands on either side of the last filled one, less those that spread over the cell. Without spin or spin–orbit coupling each holds two electrons. HSE06's solid reservoirs have r²SCAN+rVV10's cells, which are scaled to its own minimum unless they hold layers, chains or molecules. In a limit that is rich in one of the host's elements, the monolayer sets the other's, and no further compound is considered. A method in which the monolayer is unstable against its elements has no such limits. Heights count from the bent sheet, and nearest atoms are in Å from the defect's middle, with z along the normal. Moments are Hirshfeld's. A small v is a vacancy.", "notes": ["HSE06 suits metals poorly, so its formation energies that rest on metallic Ir are less sure, though the levels don't rest on that. In HSE06, r²SCAN+rVV10 and rev-vdW-DF2 that metal has a cohesion of about 6.4, 7.6 and 7.7 eV an atom.", "Ir_ad(+2) is counted, in r²SCAN+rVV10 and the runs that start from it, with another shape. There: One Ir lies 0.47 Å beyond the sheet's outer plane of atoms, in line with a site of S on the sheet's far side along the normal, with 3 S at 2.20 and 2.26 (×2) Å and 3 Hf at 2.86 (×2) and 2.97 Å.", "Ir_ad(+1) is counted, in r²SCAN+rVV10 and the runs that start from it, with a net spin of 2 μB and another shape. There: One Ir lies 0.54 Å beyond the sheet's outer plane of atoms, in line with a site of S on the sheet's far side along the normal, with 3 S at 2.28 Å and 3 Hf at 2.87 Å.", "At the charge -2, r²SCAN+rVV10 didn't hold a further electron at the defect."], "host_values": {"lattice_constants_Å": {"HSE06": [3.649], "r²SCAN+rVV10": [3.633], "rev-vdW-DF2": [3.629]}, "bonds_in_HSE06_Å": {"Hf–S": [2.55]}, "band_gap_eV": {"HSE06": 2.18, "screened hybrid": 3.05, "r²SCAN+rVV10": 1.63, "rev-vdW-DF2": 1.22, "r²SCAN+rVV10 with spin–orbit coupling": 1.56, "G₀W₀ from r²SCAN, on HSE06's structure": 3.04}, "valence_band_from_the_vacuum_eV": {"HSE06": -7.06, "screened hybrid": -7.5, "r²SCAN+rVV10": -6.71, "rev-vdW-DF2": -6.52, "r²SCAN+rVV10 with spin–orbit coupling": -6.64}, "static_screening_length_in_r²SCAN+rVV10_Å": 101.8, "carriers_trapped_by_the_perfect_sheet": {"about": "In the same cells and methods, the sheet with no defect was searched for a pair of holes or of electrons that traps itself, from joined atoms and broken bonds, and in HSE06 for a single carrier, from a few distortions. A positive depth means that they are lower trapped than in the band, and a negative one that the state is metastable. No barrier to trapping was calculated, and none of this was checked against a measurement.", "states": [{"carriers": "two holes", "structure_in_HSE06": "Of the host's atoms, these have drawn together: S–S from 3.65 to 2.09 Å. Of the host's atoms, these have drawn apart: Hf–S from 2.55 to 3.66 Å (×2). The sheet bends by 0.2 Å across the cell.", "transition": "(+2/0)", "above_the_valence_band_eV": {"HSE06": -0.27, "screened hybrid": 0.06, "r²SCAN+rVV10": -0.7}}]}, "formation_energy_eV_per_formula_unit": {"HSE06": -5.32, "r²SCAN+rVV10": -5.21, "rev-vdW-DF2": -4.72}}, "formation_energy_when_neutral_eV": {"from fcc Ir": {"HSE06": 2.28, "r²SCAN+rVV10": 2.69, "rev-vdW-DF2": 2.47}}, "energy_released_as_the_free_neutral_atom_joins_the_sheet_eV": {"HSE06": 4.16, "r²SCAN+rVV10": 4.88, "rev-vdW-DF2": 5.24}, "charge_with_the_Fermi_level_at_mid_gap": {"HSE06": "+1 or 0", "screened hybrid": "0", "r²SCAN+rVV10": "0", "rev-vdW-DF2": "0"}, "charges_stable_within_the_gap": {"HSE06": [1, 0, -1], "screened hybrid": [2, 1, 0, -1]}, "charge_transition_levels": [{"transition": "(+2/+1)", "caution": "Some of these results are doubtful; see the notes after them.", "from_the_vacuum_eV": {"HSE06": -7.09, "screened hybrid": -7.11, "r²SCAN+rVV10": -6.95, "rev-vdW-DF2": -6.78, "r²SCAN+rVV10 with spin–orbit coupling": -6.92}, "above_the_valence_band_eV": {"HSE06": -0.03, "screened hybrid": 0.38, "r²SCAN+rVV10": -0.24, "rev-vdW-DF2": -0.26, "r²SCAN+rVV10 with spin–orbit coupling": -0.28}, "below_the_conduction_band_eV": {"HSE06": 2.21, "screened hybrid": 2.67, "r²SCAN+rVV10": 1.86, "rev-vdW-DF2": 1.48, "r²SCAN+rVV10 with spin–orbit coupling": 1.84}, "notes_on_the_results": {"caution": ["At the charges +2 and +1 the adatom has sunk in and pushed the atom under it towards the other face, nearly as a split interstitial, so this isn't a plain adatom's value. At the charge +2, r²SCAN+rVV10 has another shape or spin than HSE06, and rev-vdW-DF2 starts from that. At the charge +1, r²SCAN+rVV10 has another shape or spin than HSE06, and rev-vdW-DF2 starts from that."]}}, {"transition": "(+1/0)", "caution": "Some of these results are doubtful; see the notes after them.", "from_the_vacuum_eV": {"HSE06": -6.01, "screened hybrid": -6.11, "r²SCAN+rVV10": -6.1, "rev-vdW-DF2": -6.18, "r²SCAN+rVV10 with spin–orbit coupling": -6.09}, "above_the_valence_band_eV": {"HSE06": 1.05, "screened hybrid": 1.39, "r²SCAN+rVV10": 0.61, "rev-vdW-DF2": 0.34, "r²SCAN+rVV10 with spin–orbit coupling": 0.55}, "below_the_conduction_band_eV": {"HSE06": 1.13, "screened hybrid": 1.67, "r²SCAN+rVV10": 1.02, "rev-vdW-DF2": 0.88, "r²SCAN+rVV10 with spin–orbit coupling": 1.01}, "notes_on_the_results": {"caution": ["At the charge +1 the adatom has sunk in and pushed the atom under it towards the other face, nearly as a split interstitial, so this level may join two forms. At the charge +1, r²SCAN+rVV10 has another shape or spin than HSE06, and rev-vdW-DF2 starts from that."]}}, {"transition": "(0/-1)", "from_the_vacuum_eV": {"HSE06": -5.56, "screened hybrid": -5.61, "r²SCAN+rVV10": -5.61, "rev-vdW-DF2": -5.73, "r²SCAN+rVV10 with spin–orbit coupling": -5.6}, "above_the_valence_band_eV": {"HSE06": 1.49, "screened hybrid": 1.89, "r²SCAN+rVV10": 1.1, "rev-vdW-DF2": 0.79, "r²SCAN+rVV10 with spin–orbit coupling": 1.04}, "below_the_conduction_band_eV": {"HSE06": 0.69, "screened hybrid": 1.17, "r²SCAN+rVV10": 0.52, "rev-vdW-DF2": 0.43, "r²SCAN+rVV10 with spin–orbit coupling": 0.52}}], "agreement_of_the_methods": "HSE06, r²SCAN+rVV10 and rev-vdW-DF2 agree on the sign of the formation energy from the elements, and span 0.41 eV, or 15% of the largest. HSE06, screened hybrid, r²SCAN+rVV10 and rev-vdW-DF2 agree on its charge at mid-gap, though a level lies close to there. From the vacuum, the 4 functionals' (+2/+1) levels span 0.33 eV, or 15% of HSE06's gap. From the vacuum, the 4 functionals' (+1/0) levels span 0.17 eV, or 8% of HSE06's gap. From the vacuum, the 4 functionals' (0/-1) levels span 0.17 eV, or 8% of HSE06's gap.", "states": [{"charge": 2, "method": "HSE06", "net_spin_μB": 1, "structure": "One S lies 0.41 Å outwards and 1.08 Å sideways from a site of S, with 1 Ir at 2.39 Å and 2 Hf at 2.56 Å. From it, that site's other neighbours are 1 Hf at 3.93 Å. One Ir lies 0.36 Å beyond the sheet's outer plane of atoms, in a hollow, with 4 S at 2.26 (×2), 2.39 and 2.50 Å and 3 Hf at 2.60 and 3.36 (×2) Å. Of the host's atoms, these have drawn apart: Hf–S from 2.55 to 3.38 Å and Hf–S from 2.55 to 3.39 Å. The sheet bends by 0.2 Å across the cell.", "largest_moments_μB": ["Ir 0.59", "S 0.16", "S 0.16"], "Bader_charges_e": ["S -0.89", "Ir +0.25"], "one_electron_levels_in_the_gap_eV": {"HSE06": ["1.31: down, empty, 47% on Ir, 43% on S, 11% on Hf"], "r²SCAN+rVV10 with spin–orbit coupling": ["0.21: filled", "0.52: empty", "0.67: empty", "0.77: empty"]}, "charge_correction_eV": 1.94, "nearest_atoms": ["S 0.38 0.22 1.78", "Ir -1.69 -0.97 1.64", "S -2.63 1.08 1.48", "S -0.38 -2.81 1.47", "S -3.82 -2.21 1.22", "Hf -0.65 1.78 0.03", "Hf 1.21 -1.45 0.02", "Hf -2.44 -1.41 -0.81", "Hf 3.37 1.94 -0.10", "S 1.29 2.76 -1.26", "S 3.04 -0.26 -1.26", "S -0.43 -0.25 -1.63", "S 4.91 0.78 1.48", "S 3.13 3.86 1.48", "S -0.58 3.91 1.41", "S 3.10 -2.46 1.41"], "next_states_found": [{"higher_by_eV": {"HSE06": 0.1}, "net_spin_μB": 1, "structure": "One Ir lies 0.58 Å beyond the sheet's outer plane of atoms, in line with a site of Hf along the normal, with 3 S at 2.22 and 2.27 (×2) Å and 1 Hf at 2.58 Å. Of the host's atoms, these have drawn apart: Hf–S from 2.55 to 3.56 Å. The sheet bends by 0.2 Å across the cell."}, {"higher_by_eV": {"HSE06": 0.14}, "net_spin_μB": 1, "structure": "One Ir lies 0.48 Å beyond the sheet's outer plane of atoms, in line with a site of S on the sheet's far side along the normal, with 3 S at 2.17 and 2.27 (×2) Å and 3 Hf at 2.87 (×2) and 3.05 Å."}]}, {"charge": 1, "method": "HSE06", "net_spin_μB": 0, "structure": "One S lies 0.36 Å outwards and 1.01 Å sideways from a site of S, with 1 Ir at 2.39 Å and 2 Hf at 2.52 Å. From it, that site's other neighbours are 1 Hf at 3.82 Å. One Ir lies 0.07 Å beyond the sheet's outer plane of atoms, in a hollow, with 4 S at 2.33 (×2), 2.39 and 2.49 Å and 3 Hf at 2.50 and 3.08 (×2) Å. Of the host's atoms, these have drawn apart: Hf–S from 2.55 to 3.64 Å (×2). The sheet bends by 0.2 Å across the cell.", "Bader_charges_e": ["S -0.90", "Ir -0.03"], "one_electron_levels_in_the_gap_eV": {"HSE06": ["0.09: filled, 76% on S, 15% on Ir, 9% on Hf"], "r²SCAN+rVV10 with spin–orbit coupling": ["0.14 (×2): filled", "0.86: empty", "0.92: empty"]}, "charge_correction_eV": 0.49, "nearest_atoms": ["S 1.02 0.59 1.72", "Ir -1.02 -0.59 1.36", "S -2.03 1.50 1.63", "S 0.28 -2.50 1.63", "S -3.17 -1.83 1.10", "Hf -1.78 -1.03 -0.98", "Hf -0.15 2.05 0.03", "Hf 1.70 -1.15 0.03", "Hf 3.90 2.25 -0.15", "S 3.60 0.04 -1.28", "S 1.84 3.10 -1.28", "S 0.24 0.14 -1.76", "S 5.48 1.13 1.45", "S 3.71 4.18 1.45", "S 0.00 4.24 1.40", "S 3.68 -2.12 1.40"], "next_states_found": [{"higher_by_eV": {"HSE06": 0.12}, "net_spin_μB": 2, "structure": "One Ir lies 0.59 Å beyond the sheet's outer plane of atoms, in line with a site of S on the sheet's far side along the normal, with 3 S at 2.29 Å and 3 Hf at 2.90 Å."}, {"higher_by_eV": {"HSE06": 0.39}, "net_spin_μB": 2, "structure": "One Ir lies 0.84 Å beyond the sheet's outer plane of atoms, in line with a site of Hf along the normal, with 3 S at 2.32 Å and 1 Hf at 2.56 Å."}]}, {"charge": 0, "method": "HSE06", "net_spin_μB": 1, "structure": "One Ir lies 0.53 Å beyond the sheet's outer plane of atoms, in line with a site of S on the sheet's far side along the normal, with 3 S at 2.28 and 2.31 (×2) Å and 3 Hf at 2.81 (×2) and 2.87 Å.", "largest_moments_μB": ["Ir 0.67", "S 0.07", "S 0.06", "S 0.05"], "Bader_charges_e": ["Ir -0.13"], "one_electron_levels_in_the_gap_eV": {"HSE06": ["0.25: up, filled, 67% on S, 21% on Ir, 11% on Hf", "0.46: up, filled, 52% on S, 36% on Ir, 12% on Hf", "0.64: down, filled, 44% on S, 42% on Ir, 13% on Hf", "1.78: down, empty, 45% on Ir, 33% on S, 22% on Hf"], "r²SCAN+rVV10 with spin–orbit coupling": ["0.24: filled", "0.47: filled", "0.63: filled", "0.97: empty"]}, "nearest_atoms": ["Ir 0.00 0.00 2.04", "S -1.94 1.13 1.63", "S 0.08 -2.26 1.60", "S 2.00 1.07 1.59", "Hf -1.74 -1.05 0.11", "Hf 0.04 2.05 0.11", "Hf 1.86 -1.07 0.13", "S 0.05 -0.03 -1.40"], "next_states_found": [{"higher_by_eV": {"HSE06": 0.89}, "net_spin_μB": 1, "structure": "One S lies 0.36 Å outwards and 1.01 Å sideways from a site of S, with 1 Ir at 2.39 Å and 2 Hf at 2.52 Å. From it, that site's other neighbours are 1 Hf at 3.83 Å. One Ir lies 0.08 Å beyond the sheet's outer plane of atoms, in a hollow, with 4 S at 2.33 (×2), 2.39 and 2.49 Å and 3 Hf at 2.50 and 3.09 (×2) Å. Of the host's atoms, these have drawn apart: Hf–S from 2.55 to 3.63 Å (×2). The sheet bends by 0.2 Å across the cell."}]}, {"charge": -1, "method": "HSE06", "net_spin_μB": 0, "structure": "One Ir lies 0.47 Å beyond the sheet's outer plane of atoms, in line with a site of S on the sheet's far side along the normal, with 3 S at 2.30 Å and 3 Hf at 2.77 Å.", "Bader_charges_e": ["Ir -0.35"], "one_electron_levels_in_the_gap_eV": {"HSE06": ["0.80 (×2): filled, 44% on Ir, 40% on S, 16% on Hf"], "r²SCAN+rVV10 with spin–orbit coupling": ["0.69 (×2): filled", "0.75 (×2): filled"]}, "charge_correction_eV": 0.45, "nearest_atoms": ["Ir 0.00 0.00 2.00", "S 1.96 1.13 1.61", "S 0.00 -2.26 1.61", "S -1.96 1.13 1.61", "Hf 1.78 -1.03 0.15", "Hf 0.00 2.05 0.14", "Hf -1.78 -1.03 0.14", "S 0.00 0.00 -1.43"], "next_states_found": [{"higher_by_eV": {"HSE06": 0.21}, "net_spin_μB": 0, "structure": "One Ir lies 1.37 Å from the sheet's middle plane, in a hollow, with 3 S at 2.30 (×2) and 2.91 Å and 3 Hf at 2.40, 2.86 and 2.88 Å. Of the host's atoms, these have drawn apart: Hf–S from 2.55 to 3.67 Å and Hf–S from 2.55 to 3.70 Å. The sheet bends by 0.2 Å across the cell."}]}], "lowest_neutral_shapes_of_the_search": [{"method": "r²SCAN+rVV10, roughly, in the small cell", "above_the_lowest_eV": 0.0, "net_spin_μB": 1, "structure": "One Ir lies 0.49 Å beyond the sheet's outer plane of atoms, in line with a site of S on the sheet's far side along the normal, with 3 S at 2.26 and 2.30 (×2) Å and 3 Hf at 2.80 (×2) and 2.87 Å."}, {"method": "r²SCAN+rVV10, roughly, in the small cell", "above_the_lowest_eV": 0.38, "net_spin_μB": 1, "structure": "One Ir lies 1.41 Å from the sheet's middle plane, in a hollow, with 3 S at 2.29, 2.31 and 2.55 Å and 3 Hf at 2.43, 3.05 and 3.08 Å. Of the host's atoms, these have drawn apart: Hf–S from 2.54 to 3.68 Å and Hf–S from 2.54 to 3.73 Å."}, {"method": "r²SCAN+rVV10, roughly, in the small cell", "above_the_lowest_eV": 0.43, "net_spin_μB": 1, "structure": "One Ir lies 0.09 Å beyond the sheet's outer plane of atoms, in line with a site of S on the sheet's far side along the normal, with 4 S at 2.29 (×2), 2.31 and 2.73 Å and 3 Hf at 2.72 Å."}, {"method": "r²SCAN+rVV10, roughly, in the small cell", "above_the_lowest_eV": 0.46, "net_spin_μB": 1, "structure": "One Ir lies 0.25 Å beyond the sheet's outer plane of atoms, in a hollow, with 3 S at 2.21 and 2.42 (×2) Å and 3 Hf at 2.46, 3.22 and 3.24 Å. Of the host's atoms, these have drawn apart: Hf–S from 2.54 to 4.07 Å. The sheet bends by 0.2 Å across the cell."}], "run_times": ["r²SCAN+rVV10 single point in our DFT code (36 atoms): 14 s on 4 vCPUs (AMD EPYC).", "r²SCAN+rVV10 rough relaxations of the search, up to eight in turn, in our DFT code, 17 runs (37 atoms): 175 to 4,028 s each on 4 vCPUs (AMD EPYC 9755).", "relaxations with a learned potential, and not DFT (37 atoms): 6 s on one shared H100.", "r²SCAN+rVV10 single point in our DFT code, 6 runs (108 to 109 atoms): 45 to 315 s each on 16 vCPUs (AMD EPYC, AMD EPYC 9755).", "r²SCAN+rVV10 relaxation in our DFT code, 16 runs (109 atoms): 239 to 755 s each on 16 vCPUs (AMD EPYC 9755, Intel Xeon 6975P-C).", "HSE06 single point in our DFT code (108 atoms): 17 s on one H200.", "HSE06 relaxation in our DFT code, 14 runs (109 atoms): 16 to 45 s each on one H100.", "HSE06 search for a lower electronic state in our DFT code, 4 runs (109 atoms): 41 to 98 s each on one H100.", "r²SCAN+rVV10 search for a lower electronic state in our DFT code, 6 runs (109 atoms): 587 to 977 s each on 16 vCPUs (AMD EPYC 9755).", "screened hybrid single point in our DFT code (108 atoms): 819 s on 16 vCPUs (AMD EPYC).", "screened hybrid single point with a search for a lower electronic state in our DFT code, 4 runs (109 atoms): 76 to 233 s each on one H100.", "rev-vdW-DF2 single point in our DFT code (108 atoms): 30 s on 16 vCPUs (AMD EPYC).", "rev-vdW-DF2 relaxation with a search for a lower electronic state in our DFT code, 4 runs (109 atoms): 127 to 562 s each on 16 vCPUs (AMD EPYC 9755).", "r²SCAN+rVV10 spin–orbit single point in our DFT code (108 atoms): 107 s on 32 vCPUs (AMD EPYC).", "r²SCAN+rVV10 spin–orbit single point with a search for a lower electronic state in our DFT code, 4 runs (109 atoms): 26 to 105 s each on one H100."]}